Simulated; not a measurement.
{"formula": "RbZn4SbO7", "space_group": "P6_3mc", "property": "spin–orbit splittings at the band edges", "method": {"name": "r²SCAN with spin–orbit coupling", "program": "dft", "known_error": "In our tests on 11 semiconductors with no atom heavier than tellurium, r²SCAN's split-off energies were typically 5% under the measured ones (in Carrier and Wei, arXiv:cond-mat/0403409), while its gaps are usually too narrow, and its spin splittings have had only one test against measurement (Sakano et al., arXiv:1205.3005)."}, "notes": ["The bands, and so the gap, were made self-consistent with spin–orbit coupling, with no atom moved.", "Coordinates of k are in the reciprocal axes of the conventional cell.", "The remaining notes are on the crystal's structure and ground state.", "The gap of an oxide of Zn, Cd, In or tetravalent Sn in r²SCAN is often half the real one."], "values": {"r²SCAN_gap_without_the_coupling_eV": 1.65, "r²SCAN_gap_with_the_coupling_eV": 1.65, "valence_top_at": "near k = (0.08, 0, 0)", "conduction_bottom_at": "Γ", "valence_spin_splitting_meV": 5, "conduction_spin_splitting_meV": 0, "conduction_spin_splitting_coefficient_α_eV_Å": "under 0.05"}, "structure": {"cell": {"a": 6.15, "c": 9.988}, "sites": [["Rb", "2b", "1/3", "2/3", 0], ["Zn", "2a", 0, 0, 0.0693], ["Zn", "6c", 0.1733, 0.8267, 0.3152], ["Sb", "2b", "1/3", "2/3", 0.627], ["O", "2a", 0, 0, 0.2642], ["O", "6c", 0.1784, 0.8216, 0.511], ["O", "6c", 0.4883, 0.5117, 0.7416]], "relaxed_in": "r²SCAN", "starting_structure": "a guess, made by putting other elements into another crystal's structure, and relaxing or resizing it with learned potentials"}, "ground_state": {"method": "r²SCAN", "program": "dft", "energy_above_hull_meV_per_atom": 0, "magnetic_order": "none"}, "notes_on_the_results": {"notes": ["Without the coupling, neither edge is a threefold level that lies clear of the other bands, so no split-off energy is given.", "Spins at the valence edge: the band's two branches lie 4.7 meV apart. The edge lies 0.098 Å⁻¹ from Γ, where time reversal makes them meet, and 6.9 meV higher than the band there. That is more than the splitting, so the edge has been moved by something else, and no linear coefficient describes it.", "Spins at the conduction edge: the band's two branches lie within 1 meV of each other. Near Γ they have no splitting that is linear in k, or one with a coefficient under 0.05 eV Å."]}, "run_times": {"this_property": ["r²SCAN+SOC single point with band energies (26 atoms, 48 k-points, with a search for the band edges over many further k-points): 82 s on 16 vCPUs (Intel Xeon)."]}}